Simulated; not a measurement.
{"formula": "Hg2CdMnO6", "space_group": "P-1", "property": "Bader charges", "method": {"name": "r²SCAN+U (U = 1.7 eV on Mn), with Bader's analysis of the density", "program": "our DFT code", "known_error": "In our tests on over 100 crystals, our DFT code's and VASP's mean charges of an element differed by 0.01 e in the median, and by about 0.3 e at most, in perchlorates, where our DFT code's match a calculation with all the electrons."}, "notes": ["Sites are numbered by element in the order of the structure's list, and are given only where an element's atoms differ by 0.05 e or more.", "A Bader charge is not an oxidation state: in a salt it's usually smaller, and in an alloy it also counts how the atoms share the space.", "Our own script averages the atoms' charges, and gives any maximum of the density on a bond between two like atoms of a non-metal or metalloid to those atoms.", "The values leave out spin–orbit coupling.", "The remaining notes are on the crystal's structure and ground state.", "In our tests on oxides, the gap in r²SCAN with a U missed measured ones by 0.5 eV on average, and was about as often too wide as too narrow.", "r²SCAN+U can choose the wrong magnetic order, or give one to a crystal that really has none."], "caution": "The crystal's structure or ground state is in some doubt; see the notes after the results.", "values": {"mean_charges_e": {"Hg": 1.06, "Cd": 1.41, "Mn": 2.02, "O": -0.92}, "charges_of_unlike_sites_e": {"Hg1": 1.02, "Hg2": 1.09, "O1": -0.92, "O2": -0.96, "O3": -0.91, "O4": -0.83, "O5": -0.93, "O6": -1.0}, "mean_basin_volumes_Å3": {"Hg": 21.6, "Cd": 14.4, "Mn": 7.4, "O": 14.5}}, "structure": {"cell": {"a": 6.904, "b": 7.137, "c": 7.436, "alpha": 75.27, "beta": 67.86, "gamma": 64.21}, "sites": [["Hg", "2i", 0.158, 0.3512, 0.2905], ["Hg", "2i", 0.3394, 0.646, 0.707], ["Cd", "2i", 0.3323, 0.1406, 0.716], ["Mn", "2i", 0.2031, 0.8622, 0.1904], ["O", "2i", 0.0621, 0.0761, 0.669], ["O", "2i", 0.1444, 0.4837, 0.7525], ["O", "2i", 0.2314, 0.0728, 0.0477], ["O", "2i", 0.2764, 0.6737, 0.0656], ["O", "2i", 0.3696, 0.7768, 0.3302], ["O", "2i", 0.4486, 0.1964, 0.3633]], "relaxed_in": "r²SCAN+U (U = 1.7 eV on Mn)", "starting_structure": "a calculated one from the Open Quantum Materials Database"}, "ground_state": {"method": "r²SCAN+U", "program": "our DFT code", "energy_above_hull_meV_per_atom": 120, "magnetic_order": "antiferromagnetic"}, "notes_on_the_results": {"notes": ["The remaining notes are on the crystal's structure and ground state.", "The ground state's band edges weren't searched for again with spin–orbit coupling, so its gap with that may be too wide."]}, "run_times": {"this_property": ["Our DFT code, r²SCAN+U single point with Bader charges (40 atoms, 72 k-points, spin-polarised): 2.4 min on 16 vCPUs (Intel Xeon)."]}}